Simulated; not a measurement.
{"material": "amorphous SiO₂/largely crystalline HfO₂ with an oxide layer of 50% In and 50% Sc", "family": "dipole layers between amorphous silica and largely crystalline hafnia", "design": {"dopant": "In", "codopant": "Sc", "share": 50}, "added_cations_1e14_per_cm2": {"In": 3.63, "Sc": 3.63}, "method": "Learned potentials made this structure. NEP89 quenched the two films, and PET-MAD relaxed them, and then, with every mass set to 25 u, melted the middle of the stack at 5000 K, held it at 3200 K for 4.5 ps, cooled it to 1400 K in 9 ps and then to 100 K, and relaxed it. r²SCAN at 500 eV (PAW, Γ point, dipole correction) then relaxed it for up to 12 steps, towards 0.12 eV/Å. Atoms tagged 0 stayed where the potentials put them, and those tagged 2 moved as one body. The undoped stacks' and crystalline oxides' values were calculated beforehand in the DFT code, with the same PAW files. A threshold shift is the vacuum step of a blank, which is the same stack with a layer of HfO₂, less this stack's.", "check_against_measurements": "This method missed its check: for six elements, differences between mean shifts were 0.32 V off, where 0.25 was allowed and predicting no change gives 0.44. That supports a large change's direction, and not its size. The other quantities are unchecked. No measured shift was compared for In. Measured with Sc alone, in other stacks: −0.05 V for a whole film of its oxide, with fixed charge taken out (Adachi et al., ECS Transactions 11(4), 157, 2007).", "limits": "There is no silicon channel, gate metal or fixed charge, and the layer was put at the interface by hand. The potentials have no explicit long-range electrostatics. PET-MAD's energies favour large dipoles more than r²SCAN's do, so it probably exaggerates differences between layers. The slab's free faces can set its gap. The melt's height is fixed by an assumed volume for each oxide, which the added thickness mostly repeats.", "note": "This is one small glass. Its step scatters from glass to glass by 0.6 to 1.2 V, depending on the layer, so only the mean of many is a prediction. A state's shares are as the DFT code divides it among the atoms, and another division would give other shares.", "zero_of_the_shifts": "The blank only adds HfO₂ to HfO₂, which should shift nothing, yet its vacuum step lies 0.26 ± 0.05 V from that of the stack with no layer, for an unknown cause. So the zero of these shifts is unsure by about that much, and those from the blank were mostly more negative than the measured ones. This layer's mean shift is negative from the blank and positive from the stack with no layer, so the calculation doesn't show which way it moves a threshold.", "threshold_shift_of_all_cells_V": {"mean": -0.08, "standard_error": 0.066, "cells": 127, "mean_from_the_stack_with_no_layer": 0.192}, "r2SCAN": {"vacuum_step_hafnia_less_silica_eV": -1.865, "slab_gap_eV": 3.56, "highest_filled_state_shares": {"O": 0.94, "Si": 0.04, "Hf": 0.0, "Sc": 0.0, "In": 0.02}, "lowest_empty_state_shares": {"O": 0.53, "Si": 0.03, "Hf": 0.06, "Sc": 0.08, "In": 0.31}, "threshold_shift_V": 0.007, "largest_force_left_eV_per_angstrom": 0.077, "dopants": {"In": {"effective_coordination_number": 4.1, "oxygen_bond_angstrom": 2.067, "share_of_its_oxygens_on_Si": 0.6, "share_of_its_oxygens_on_Hf": 0.27}, "Sc": {"effective_coordination_number": 4.61, "oxygen_bond_angstrom": 2.055, "share_of_its_oxygens_on_Si": 0.47, "share_of_its_oxygens_on_Hf": 0.4}}, "Si_O_Si_bridges": 41, "oxygens_on_one_Si": 14, "O_O_bonds": 0}, "structure_from_the_learned_potentials": {"cell_angstrom": [10.5, 10.5, 29.0], "elements": "O O Si O Si O O O O O Si Si O O O O O O O Si O O Si O O O O O Si O O O O Si O Si O Si O O Si O O O Si O O O Si O Si Si Si Si Si O O O O O O O O O Si Si Si Si O Si O Si Hf O O O Hf Hf O O O O O O Hf Hf O O O O O O O O O O O O O O O Hf Hf O O Hf Hf O O Hf Hf O O O Hf O O Hf Hf Hf O Hf O O O O O Hf O O Hf Hf O Hf O O O O Hf Hf O O Hf Hf Sc Sc O O In O In O In O O O O In Sc O O O O Sc", "tags": "00010011011110000011101100110101000001010110010010111111110011111000000011221221212122212111122122222211211112222122112211212112221121111212111211111111111111111111", "positions_angstrom": [[3.497, 2.172, 6.336], [4.709, 10.22, 8.663], [0.591, 2.062, 8.698], [7.337, 2.53, 9.458], [2.102, 1.363, 6.346], [1.678, 7.81, 5.238], [0.65, 2.107, 10.291], [2.639, 1.937, 13.559], [9.574, 1.588, 8.354], [8.665, 0.489, 10.533], [7.189, 4.109, 9.772], [9.477, 5.213, 11.643], [6.088, 4.733, 10.805], [1.025, 2.388, 5.681], [9.637, 4.157, 6.429], [4.038, 8.484, 5.89], [7.383, 0.137, 8.305], [5.687, 0.768, 6.496], [5.147, 8.315, 10.444], [4.539, 4.438, 11.048], [9.883, 6.491, 10.704], [10.448, 8.305, 8.971], [4.052, 2.379, 9.946], [8.551, 4.406, 10.583], [1.365, 6.654, 7.619], [8.922, 6.267, 8.05], [6.158, 7.076, 12.401], [3.26, 1.08, 10.306], [2.509, 8.99, 5.996], [7.01, 9.45, 11.871], [2.26, 10.498, 5.471], [3.575, 3.994, 9.813], [4.19, 7.248, 8.267], [8.236, 1.189, 9.173], [9.948, 6.637, 5.703], [6.011, 10.142, 7.637], [7.526, 5.428, 6.009], [4.101, 8.642, 9.277], [5.747, 3.474, 6.411], [5.6, 4.933, 13.988], [4.978, 2.168, 6.95], [10.284, 5.083, 15.09], [0.336, 4.498, 12.122], [4.911, 2.234, 8.594], [9.001, 5.64, 6.558], [1.94, 6.741, 16.082], [5.216, 6.1, 6.371], [1.629, 1.094, 7.895], [8.684, 5.159, 14.712], [0.963, 3.523, 8.058], [6.575, 8.079, 11.156], [9.225, 7.208, 9.4], [3.298, 6.117, 15.469], [0.352, 8.999, 13.092], [5.036, 6.234, 13.204], [2.545, 8.337, 9.776], [7.741, 7.678, 10.034], [9.572, 9.189, 12.131], [6.573, 4.87, 8.464], [2.074, 9.091, 7.549], [8.681, 5.563, 13.099], [0.977, 7.553, 13.079], [8.3, 0.929, 13.054], [4.61, 2.858, 11.597], [8.388, 10.295, 11.951], [6.244, 4.941, 6.857], [4.938, 7.596, 6.899], [1.471, 7.997, 8.544], [6.199, 8.6, 7.171], [1.042, 6.544, 6.02], [1.518, 5.007, 5.736], [0.704, 3.779, 6.456], [9.957, 8.901, 19.714], [9.939, 5.12, 17.982], [6.463, 6.5, 21.947], [9.963, 3.978, 21.757], [6.506, 3.685, 19.604], [8.213, 5.385, 22.239], [8.208, 9.264, 23.692], [8.139, 10.358, 20.095], [6.463, 3.976, 21.755], [8.217, 5.14, 19.971], [2.962, 6.5, 21.948], [8.288, 2.595, 19.737], [4.712, 5.386, 22.239], [1.211, 0.138, 22.224], [8.216, 6.825, 23.759], [9.928, 10.369, 18.38], [9.962, 1.257, 21.939], [4.777, 10.385, 20.15], [6.414, 10.344, 18.164], [10.191, 2.422, 17.912], [4.663, 5.096, 19.923], [4.71, 9.265, 23.696], [4.712, 6.825, 23.762], [1.197, 2.55, 19.931], [6.46, 9.228, 21.743], [4.711, 4.011, 23.708], [9.963, 6.503, 21.937], [4.71, 1.57, 23.753], [9.963, 9.231, 21.741], [6.463, 7.975, 23.329], [4.928, 6.425, 18.421], [4.84, 7.862, 19.931], [2.962, 9.226, 21.742], [8.227, 6.366, 18.124], [10.009, 3.775, 19.605], [2.038, 4.548, 17.753], [1.456, 10.183, 12.801], [1.211, 5.386, 22.238], [9.963, 7.973, 23.324], [1.213, 4.012, 23.71], [1.212, 1.569, 23.755], [2.752, 4.751, 14.641], [2.962, 7.974, 23.33], [2.961, 1.252, 21.937], [0.222, 2.271, 14.94], [4.721, 1.106, 18.538], [9.962, 2.719, 23.337], [6.462, 2.718, 23.335], [6.437, 2.327, 18.01], [1.341, 0.976, 18.457], [8.211, 4.011, 23.711], [1.212, 5.156, 20.048], [2.96, 3.976, 21.754], [6.524, 7.577, 18.002], [3.971, 5.515, 12.105], [4.71, 0.136, 22.223], [1.207, 6.824, 23.759], [6.462, 1.253, 21.941], [8.105, 1.061, 18.339], [2.822, 3.691, 19.558], [8.212, 1.569, 23.757], [3.013, 8.83, 19.676], [1.287, 10.293, 20.118], [8.295, 7.774, 19.705], [9.925, 7.742, 17.641], [1.211, 9.264, 23.695], [1.198, 6.434, 18.08], [8.212, 0.139, 22.224], [3.134, 10.186, 18.243], [1.133, 7.816, 19.65], [6.528, 8.97, 19.632], [2.962, 2.718, 23.333], [1.418, 0.72, 14.669], [4.116, 3.252, 13.868], [7.916, 6.013, 15.871], [5.032, 2.803, 15.448], [0.575, 3.693, 16.456], [3.083, 7.196, 18.339], [1.838, 1.384, 11.7], [4.491, 5.696, 16.502], [8.703, 1.76, 14.788], [4.706, 2.613, 19.88], [8.496, 0.488, 16.373], [7.973, 3.678, 14.996], [6.554, 4.98, 17.992], [1.16, 5.64, 13.577], [6.129, 4.33, 15.932], [2.979, 2.183, 18.092], [4.04, 7.006, 14.262], [1.181, 0.185, 16.559], [10.42, 9.554, 14.578], [9.987, 9.544, 16.493]]}, "structure_after_r2SCAN": {"cell_angstrom": [10.5, 10.5, 29.0], "elements": "O O Si O Si O O O O O Si Si O O O O O O O Si O O Si O O O O O Si O O O O Si O Si O Si O O Si O O O Si O O O Si O Si Si Si Si Si O O O O O O O O O Si Si Si Si O Si O Si Hf O O O Hf Hf O O O O O O Hf Hf O O O O O O O O O O O O O O O Hf Hf O O Hf Hf O O Hf Hf O O O Hf O O Hf Hf Hf O Hf O O O O O Hf O O Hf Hf O Hf O O O O Hf Hf O O Hf Hf Sc Sc O O In O In O In O O O O In Sc O O O O Sc", "tags": "00010011011110000011101100110101000001010110010010111111110011111000000011221221212122212111122122222211211112222122112211212112221121111212111211111111111111111111", "positions_angstrom": [[3.497, 2.172, 6.336], [4.709, 10.22, 8.663], [0.591, 2.062, 8.698], [7.333, 2.519, 9.461], [2.102, 1.363, 6.346], [1.678, 7.81, 5.238], [0.619, 2.126, 10.29], [2.902, 1.794, 13.469], [9.574, 1.588, 8.354], [8.703, 0.461, 10.505], [7.258, 4.106, 9.746], [9.648, 5.137, 11.536], [6.187, 4.745, 10.798], [1.025, 2.388, 5.681], [9.637, 4.157, 6.429], [4.038, 8.484, 5.89], [7.383, 0.137, 8.305], [5.687, 0.768, 6.496], [5.182, 8.304, 10.433], [4.631, 4.453, 10.987], [9.958, 6.454, 10.635], [10.448, 8.305, 8.971], [4.069, 2.397, 9.934], [8.659, 4.352, 10.511], [1.365, 6.654, 7.619], [8.922, 6.267, 8.05], [6.303, 7.037, 12.343], [3.237, 1.127, 10.282], [2.509, 8.99, 5.996], [7.063, 9.435, 11.845], [2.26, 10.498, 5.471], [3.609, 4.021, 9.806], [4.19, 7.248, 8.267], [8.236, 1.189, 9.173], [9.948, 6.637, 5.703], [6.011, 10.142, 7.637], [7.526, 5.428, 6.009], [4.112, 8.64, 9.278], [5.747, 3.474, 6.411], [5.81, 4.821, 13.847], [4.978, 2.168, 6.95], [10.634, 4.914, 14.891], [0.55, 4.443, 11.942], [4.911, 2.234, 8.594], [9.001, 5.64, 6.558], [2.22, 6.584, 15.985], [5.216, 6.1, 6.371], [1.629, 1.094, 7.895], [9.026, 5.028, 14.599], [0.963, 3.523, 8.058], [6.629, 8.076, 11.112], [9.254, 7.201, 9.378], [3.569, 5.944, 15.386], [0.503, 8.912, 12.898], [5.223, 6.152, 13.133], [2.556, 8.332, 9.772], [7.786, 7.676, 10.003], [9.645, 9.101, 12.044], [6.573, 4.87, 8.464], [2.074, 9.091, 7.549], [8.908, 5.454, 13.01], [1.159, 7.474, 12.878], [8.424, 0.836, 13.034], [4.723, 2.862, 11.521], [8.473, 10.229, 11.905], [6.244, 4.941, 6.857], [4.938, 7.596, 6.899], [1.471, 7.997, 8.544], [6.199, 8.6, 7.171], [1.042, 6.544, 6.02], [1.518, 5.007, 5.736], [0.704, 3.779, 6.456], [10.348, 8.701, 19.536], [10.329, 4.928, 17.808], [6.88, 6.294, 21.759], [10.38, 3.77, 21.569], [6.911, 3.486, 19.416], [8.629, 5.178, 22.051], [8.625, 9.057, 23.505], [8.547, 10.152, 19.916], [6.879, 3.769, 21.568], [8.61, 4.935, 19.783], [3.379, 6.293, 21.761], [8.71, 2.4, 19.557], [5.129, 5.179, 22.051], [1.628, -0.069, 22.037], [8.632, 6.618, 23.571], [10.334, 10.188, 18.218], [10.378, 1.05, 21.751], [5.179, 10.187, 19.955], [6.819, 10.144, 17.984], [10.623, 2.248, 17.708], [5.065, 4.894, 19.752], [5.126, 9.058, 23.509], [5.129, 6.618, 23.574], [1.609, 2.35, 19.742], [6.876, 9.021, 21.556], [5.127, 3.804, 23.52], [10.379, 6.296, 21.749], [5.127, 1.362, 23.566], [10.379, 9.024, 21.554], [6.88, 7.768, 23.142], [5.306, 6.243, 18.27], [5.235, 7.665, 19.768], [3.379, 9.019, 21.555], [8.609, 6.173, 17.962], [10.42, 3.566, 19.414], [2.44, 4.36, 17.577], [1.57, 10.117, 12.57], [1.628, 5.178, 22.05], [10.379, 7.766, 23.136], [1.63, 3.805, 23.522], [1.628, 1.362, 23.568], [3.004, 4.609, 14.521], [3.379, 7.767, 23.142], [3.378, 1.045, 21.75], [0.542, 2.075, 14.786], [5.128, 0.909, 18.338], [10.379, 2.512, 23.149], [6.878, 2.511, 23.148], [6.853, 2.133, 17.84], [1.747, 0.783, 18.261], [8.627, 3.804, 23.524], [1.622, 4.954, 19.867], [3.377, 3.769, 21.566], [6.905, 7.383, 17.839], [4.078, 5.526, 12.056], [5.127, -0.071, 22.036], [1.624, 6.617, 23.572], [6.878, 1.046, 21.753], [8.504, 0.861, 18.184], [3.234, 3.485, 19.369], [8.628, 1.362, 23.57], [3.411, 8.649, 19.494], [1.707, 10.102, 19.924], [8.681, 7.578, 19.548], [10.311, 7.555, 17.521], [1.627, 9.057, 23.508], [1.571, 6.246, 17.969], [8.628, -0.068, 22.036], [3.542, 9.994, 18.045], [1.53, 7.622, 19.523], [6.921, 8.77, 19.45], [3.378, 2.511, 23.146], [1.722, 0.495, 14.508], [4.386, 3.087, 13.763], [8.308, 5.906, 15.761], [5.361, 2.653, 15.318], [0.998, 3.542, 16.243], [3.467, 7.027, 18.179], [1.837, 1.466, 11.683], [4.796, 5.507, 16.369], [9.014, 1.631, 14.721], [5.111, 2.409, 19.685], [8.876, 0.295, 16.244], [8.296, 3.562, 14.892], [6.918, 4.79, 17.812], [1.475, 5.568, 13.366], [6.439, 4.188, 15.77], [3.383, 1.995, 17.895], [4.268, 6.908, 14.228], [1.562, -0.058, 16.383], [10.67, 9.419, 14.424], [10.346, 9.338, 16.346]]}, "run_times": ["melt and quench of 2 cells with the learned potential PET-MAD, 64 runs (164 atoms): 2,557 to 7,213 s each on 4 vCPUs (AMD EPYC, Intel Xeon).", "r²SCAN relaxation, 128 runs (164 atoms): 101 to 719 s each on 16 vCPUs (AMD EPYC, Intel Xeon).", "HSE06 single point, 4 runs (164 atoms): 594 to 761 s each on 16 vCPUs (AMD EPYC, Intel Xeon)."]}